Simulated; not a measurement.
{"property": "capture of carriers at a defect's level", "host": "zinc-blende GaAs", "formula": "GaAs", "space_group": "F-43m", "defect": "Cu on a site of Ga next to Zn on a site of Ga", "symbol": "Cu_Ga–Zn_Ga", "level": "(-2/-3)", "series": ["Capture at the levels of Cu_Ga–Zn_Ga in zinc-blende GaAs", "Capture at the (-2/-3) level of Cu_Ga in zinc-blende GaAs, alone and with a neighbouring defect", "Capture at the (-2/-3) level of Zn_Ga in zinc-blende GaAs, alone and with a neighbouring defect"], "method": "Every value is calculated by DFT, and not measured, in our plane-wave PAW DFT code. Each is under its method's name: the screened hybrid HSE06; DD-r²SCAN, which is r²SCAN with a share of 1/ε∞ = 0.086 of unscreened exact exchange; the middle-range hybrid HISS; or plain r²SCAN, whose gap is too narrow. The cell has 216 sites, on r²SCAN's lattice, with one mean-value k-point and smooth cutoffs centred on 360 eV (HSE06 and HISS) and 450 eV (DD-r²SCAN and r²SCAN). The defect's runs and the band edges take large frozen cores for As. Each charge's start came from a search of many sites, shapes and spins in r²SCAN and HSE06, on an earlier build. HSE06 relaxed those starts. To find two states that a downhill path joins, one charge's structure is then given the other charge and relaxed. Each method relaxed both states at those spins, and followed each along the line through the minima, with closed shells kept unpolarised. Lower electronic states were searched for at both minima's structures, and not at the other points. The points take a looser SCF tolerance than the default, which moved a test's energy by under 0.2 meV. Where the carrier leaves its orbital on the defect, the difference of the two curves is extended as a straight line. Levels have Kumagai and Oba's correction (Phys. Rev. B 89, 195205), and count from that method's own band edges. The ions beyond the cell are added, as a second vibration that a point charge displaces, to the relaxation energies, Huang–Rhys factors, light, barriers and cross-sections. Cross-sections follow Alkauskas, Yan and Van de Walle (Phys. Rev. B 90, 075202), on each method's anharmonic curves. All take HSE06's electron–phonon coupling with the bands within 26 meV of the edge, uncorrected for the cell's charge, and a point charge's Sommerfeld factor at HSE06's harmonic mean mass. That analysis is by our own code. There is no spin–orbit coupling, dispersion term, vibrational entropy or narrowing of the gap by vibrations.", "lab_check": {"result": "This kind missed most of the marks that were set before it was compared with measurements. Only its levels passed. The figures are HSE06's, mostly for Si, Ge and GaN, and no gate oxide or silicon nitride was checked.", "levels": "Passed in HSE06 and DD-r²SCAN, and missed in the other two. 55 of 57 were found, and missed by 0.13 eV on average (10% of the gap), and by up to 0.67. DD-r²SCAN's missed by 0.13, HISS's by 0.18 and r²SCAN's by 0.28. Differences within a host missed by 0.14 eV, which is 90% of their mean size, though those over 0.2 eV had the right sign in 93% of pairs. The only three in oxides (Ga₂O₃ and ZnO) were all about 0.4 eV too shallow (34 to 71% of their depth). HSE06's gaps of GaN and AlN are 8% too narrow, and the other hybrids' 5 to 16% too wide. Oxides' gaps may be further off.", "relaxation_energies": "Missed. 20 were too large by 0.17 eV on average (53% of the measured mean), as an offset and not a factor, and the other hybrids' were larger still. In GaN about 0.07 eV of that comes from how the measured ones are defined. Changes within a host were good to 28%, and those over 0.1 eV had the right sign in 96% of pairs. Ten phonon energies were 37% too low, largely as they leave out the ions beyond the cell.", "light": "Missed. All 16 energies were too low, by 0.45 eV on average (17%; DD-r²SCAN's missed by 12% and HISS's by 11%) and by up to 1.3 in ZnO, though changes over 0.2 eV within a host all had the right sign. Ten widths in GaN were within 11% on average, but their order was unreliable.", "cross_sections": "Missed badly. 30 of 44 got a value. The 16 that release under three times their relaxation energy were off by a median factor of 10, and by up to 10⁵. The other 14 were off by a median factor of about 6,000, and by up to 10¹⁰ or more, nearly all too low, as were all 7 at attractive centres.", "barriers": "Missed. The cross-sections' own had a value for only 11, which missed by 0.02 eV on average, or as much as their size. Of the 16 classical barriers on the curves, 8 were under 0.1 eV, and the rest were 0.12 to 2.3 eV. So a high barrier or a small cross-section here doesn't show that the real capture is slow."}, "known_error": "A random sample, of 69 levels of 25 defects, was repeated in HSE06 in a cell about twice as large, at one k-point. In gaps over 2 eV the levels moved by 0.3% of the gap on average, the relaxation energies by 1.5% of their mean and the barriers by 5% of theirs. In narrower gaps those were 1.3%, 7% and 27%, the last mostly in a few cases. Cross-sections typically moved under twofold, but at worst by over 10⁵ (in Ge). By the later, fuller set of those repeats, about one in nine distances between the minima, and one in seven Huang–Rhys factors, moved by 10% or more. Searching 26 crossings in all coordinates changed their barriers by about 20% of their mean, and lowered 5 by over 0.1 eV. In a small cell, VASP's HSE06 repeated 172 sums of the two relaxation energies to 0.3% of their mean in the wider gaps, and to 0.5% in the narrower. In one more it ended in another electronic state, and was 55% higher. A barrier that rests on an extended curve is rough. Searching 61 defects again, with three times the random moves, found a lower state at 7 of their 183 stable charges (4%).", "definitions": "Q is the mass-weighted distance along the straight line from the higher charge's minimum (x = 0) to the lower's (x = 1). A charge's relaxation energy is its energy at the other's structure above its own minimum. Its phonon energy is from the cell's curvature along Q about that minimum, and its Huang–Rhys factor counts the phonons in its relaxation. A barrier on the curves is the least classical energy at which the two states meet, with the carrier at its band's edge. Tunnelling or a crossing off the line can make a real activation energy far lower, and a repulsive centre's field adds to it. Marcus's is (released − λ)²/4λ, for the mean relaxation energy λ, where the two are within twofold. A capture is inverted if it releases more than the final charge's relaxation energy. Light's energies are vertical ones, between the level and that band's edge. They're given where they lie in the gap and both charges keep the carrier on the defect, and don't show that it glows. A width is at half height, for a Gaussian. It takes one vibration along the line for all those in the cell, and so is narrower than they would give wherever soft and stiff ones both take part. A cross-section is for direct capture by many phonons alone, into one final structure, and is the coefficient over √(3kT/m), with the density-of-states mass. It leaves out capture through excited or hydrogen-like states, other vibrations, Auger capture and light, so a real one can be far larger. The carrier is taken to be in its band, though many oxides trap holes by themselves. A host's atom between the sites, with an empty site beside it, has sometimes just swung aside by about 1 Å, with its bonds whole. A small v is a vacancy.", "notes_with_values_in_HSE06_unless_they_name_another_method": ["Some of these results are doubtful; see the notes after them."], "band_gap_eV": {"HSE06": 1.35, "DD-r²SCAN": 1.35, "HISS": 1.72, "r²SCAN": 0.96}, "level_above_valence_band_eV": {"HSE06": 0.91, "DD-r²SCAN": 0.95, "HISS": 1.02, "r²SCAN": 0.79}, "distance_between_the_minima_u½Å": {"HSE06": 2.21, "DD-r²SCAN": 2.02, "HISS": 2.18, "r²SCAN": 1.85}, "longest_move_of_an_atom_Å": {"HSE06": 0.08, "DD-r²SCAN": 0.08, "HISS": 0.09, "r²SCAN": 0.07}, "part_of_each_relaxation_energy_from_ions_beyond_the_cell_eV": 0.01, "states": [{"charge": -2, "net_spin_μB": 1, "structure_in_HSE06": "One Cu lies on a 4-fold site of Ga, with 4 As at 2.38 to 2.39 Å. One Zn lies on a 4-fold site of Ga, with 4 As at 2.44 to 2.48 Å. Those two atoms are 3.92 Å apart.", "relaxation_energy_eV": {"HSE06": 0.11, "DD-r²SCAN": 0.1, "HISS": 0.13, "r²SCAN": 0.09}, "phonon_energy_meV": {"HSE06": 13, "DD-r²SCAN": 14, "HISS": 14, "r²SCAN": 13}, "Huang_Rhys_factor": {"HSE06": 8.0, "DD-r²SCAN": 7.0, "HISS": 8.6, "r²SCAN": 5.8}}, {"charge": -3, "net_spin_μB": 0, "structure_in_HSE06": "One Cu lies on a 4-fold site of Ga, with 4 As at 2.36 to 2.37 Å. One Zn lies on a 4-fold site of Ga, with 4 As at 2.41 to 2.46 Å. Those two atoms are 3.97 Å apart.", "relaxation_energy_eV": {"HSE06": 0.12, "DD-r²SCAN": 0.11, "HISS": 0.14, "r²SCAN": 0.09}, "phonon_energy_meV": {"HSE06": 14, "DD-r²SCAN": 14, "HISS": 15, "r²SCAN": 14}, "Huang_Rhys_factor": {"HSE06": 8.3, "DD-r²SCAN": 7.1, "HISS": 8.8, "r²SCAN": 5.9}}], "electron_capture": {"reaction": "Cu_Ga–Zn_Ga(-2) + e⁻ → Cu_Ga–Zn_Ga(-3)", "centre": "repulsive", "energy_released_eV": {"HSE06": 0.44, "DD-r²SCAN": 0.39, "HISS": 0.7, "r²SCAN": 0.17}, "barrier_on_the_curves_eV": {"HSE06": 0.2, "DD-r²SCAN": 0.17, "HISS": 0.51, "r²SCAN": 0.01}, "Marcus's_barrier_eV": {"HSE06": 0.23, "DD-r²SCAN": 0.19, "HISS": 0.59, "r²SCAN": 0.02}, "emitted_light_eV": {"HSE06": 0.32, "DD-r²SCAN": 0.28, "HISS": 0.56, "r²SCAN": 0.08}, "its_width_at_0_K_eV": {"HSE06": 0.11, "DD-r²SCAN": 0.1, "HISS": 0.12}, "absorbed_light_that_frees_the_carrier_eV": {"HSE06": 0.56, "DD-r²SCAN": 0.5, "HISS": 0.83, "r²SCAN": 0.25}, "doubts_on_the_cross_section": "In HSE06 the capture releases over three times its relaxation energy, where one vibration gives far too little, and other routes usually take over. The coupling along the line is very weak, as it is where symmetry forbids it, so other vibrations, or a band just past the edge, may carry the capture.", "direct_multiphonon_cross_section_at_300_K_cm²": {"HSE06": 9.5e-23, "DD-r²SCAN": 2.1e-22, "HISS": "under 1e-24", "r²SCAN": 1.5e-20}, "in_HSE06": {"coupling_eV_per_u½Å": 0.0001, "coupling_taken_at": "Cu_Ga–Zn_Ga(-3)", "Sommerfeld_factor_at_300_K": 0.064, "coefficient_at_300_K_cm³_per_s": 4.5e-15, "cross_section_cm²": {"150 K": 1.2e-24, "450 K": 7.5e-22}, "its_activation_energy_near_300_K_eV": 0.15}}, "hole_capture": {"reaction": "Cu_Ga–Zn_Ga(-3) + h⁺ → Cu_Ga–Zn_Ga(-2)", "centre": "attractive", "energy_released_eV": {"HSE06": 0.91, "DD-r²SCAN": 0.95, "HISS": 1.02, "r²SCAN": 0.79}, "barrier_rests_on_an_extended_curve_in": "HSE06, DD-r²SCAN, HISS and r²SCAN", "barrier_on_the_curves_eV": {"HSE06": 1.5, "DD-r²SCAN": 1.92, "HISS": 1.62, "r²SCAN": 1.6}, "Marcus's_barrier_eV": {"HSE06": 1.33, "DD-r²SCAN": 1.68, "HISS": 1.44, "r²SCAN": 1.38}, "emitted_light_eV": {"HSE06": 0.79, "DD-r²SCAN": 0.85, "HISS": 0.89, "r²SCAN": 0.7}, "its_width_at_0_K_eV": {"HSE06": 0.1, "DD-r²SCAN": 0.1, "HISS": 0.11, "r²SCAN": 0.09}, "absorbed_light_that_frees_the_carrier_eV": {"HSE06": 1.03, "DD-r²SCAN": 1.06, "HISS": 1.16, "r²SCAN": 0.88}, "doubts_on_the_cross_section": "In HSE06 the capture releases over three times its relaxation energy, where one vibration gives far too little, and other routes usually take over. An attractive centre often captures much faster through its hydrogen-like states.", "direct_multiphonon_cross_section_at_300_K_cm²": {"HSE06": "under 1e-24", "DD-r²SCAN": "under 1e-24", "HISS": "under 1e-24", "r²SCAN": "under 1e-24"}, "in_HSE06": {"coupling_eV_per_u½Å": 0.017, "coupling_taken_at": "Cu_Ga–Zn_Ga(-2)", "Sommerfeld_factor_at_300_K": 13.0}}, "agreement_between_methods": {"the_level_lies": {"in the gap's upper half": "HSE06, DD-r²SCAN, HISS and r²SCAN"}, "the_lower_barrier_on_the_curves_is": {"the electron's": "HSE06, DD-r²SCAN, HISS and r²SCAN"}, "the_electron's_capture_is": {"inverted": "HSE06, DD-r²SCAN, HISS and r²SCAN"}, "the_hole's_capture_is": {"inverted": "HSE06, DD-r²SCAN, HISS and r²SCAN"}, "range_of_λ_among_the_hybrids_as_percent_of_its_mean": 24}, "atoms_in_HSE06": {"orbital_that_takes_the_carrier": "By Löwdin's projections at x = 0.5 and one k-point, which can make like atoms differ, it has 28% on As4 (mostly p), 17% on Cu1 (mostly d) and 14% on As1 (mostly p), and 10% on the half of the atoms that is furthest from the defect.", "bonds_and_near_distances_that_change_most_Å_from_-2_to_-3": ["As4–Zn1 2.471 → 2.405", "Ga1–As1 2.459 → 2.411", "As4–Cu1 2.387 → 2.361", "As7–Zn1 2.477 → 2.451", "As4–Ga2 2.412 → 2.387", "As7–Ga3 2.445 → 2.421"], "columns": "atom | place at x = 0, in Å from the defect's middle | move to x = 1, in Å | moments at x = 0 and 1, in μB | Bader charges likewise", "nearest_atoms": ["Cu1 | 0.00 1.39 1.39 | 0.04 0.00 0.00 | 0.22 0.00 | 0.23 0.17", "Zn1 | 0.00 -1.39 -1.39 | 0.07 -0.03 -0.03 | 0.04 0.00 | 0.60 0.59", "As1 | 1.44 2.73 2.71 | -0.06 0.04 0.04 | 0.12 0.00 | -0.68 -0.71", "As2 | -1.37 -0.01 2.75 | 0.01 0.03 -0.01 | 0.01 0.00 | -0.74 -0.71", "As3 | -1.36 2.75 -0.01 | 0.01 -0.01 0.03 | 0.01 0.00 | -0.74 -0.71", "As4 | 1.43 0.04 0.03 | -0.06 -0.02 -0.03 | 0.24 0.00 | -0.64 -0.72", "As5 | -1.40 -2.84 -0.02 | 0.01 0.01 -0.02 | 0.00 0.00 | -0.81 -0.81", "As6 | -1.40 -0.01 -2.85 | 0.01 -0.02 0.01 | 0.00 0.00 | -0.81 -0.81", "As7 | 1.42 -2.82 -2.83 | 0.00 -0.04 -0.04 | 0.04 0.00 | -0.79 -0.81", "Ga1 | 0.05 4.15 4.15 | 0.03 0.04 0.04 | 0.03 0.00 | 0.80 0.79", "Ga2 | 2.84 1.37 -1.40 | -0.03 -0.05 0.01 | 0.01 0.00 | 0.80 0.79", "Ga3 | 0.04 -4.25 -4.25 | 0.01 -0.03 -0.03 | 0.01 0.00 | 0.80 0.80"]}, "curves_in_HSE06": {"columns": "x | Q in u½Å | the cell's energy in eV above its own minimum, of Cu_Ga–Zn_Ga(-2) | of Cu_Ga–Zn_Ga(-3). Brackets mark a point that the curve leaves out, as one charge's electrons are changing their state there or before it, and a dash one that wasn't obtained.", "points": ["-5.33 | -11.80 | 2.577 | 3.807", "-3.84 | -8.49 | 1.385 | 2.317", "-2.47 | -5.47 | 0.592 | 1.233", "-1.19 | -2.62 | 0.139 | 0.500", "0.00 | 0.00 | 0.000 | 0.106", "0.25 | 0.55 | 0.006 | 0.060", "0.50 | 1.11 | 0.025 | 0.027", "0.75 | 1.66 | 0.056 | 0.007", "1.00 | 2.21 | 0.099 | 0.000", "2.14 | 4.74 | (0.416) | 0.141", "3.35 | 7.41 | – | 0.600", "4.59 | 10.16 | – | 1.395", "5.93 | 13.10 | – | 2.587"]}, "host_crystal": {"primitive_cell_Å": ["2.8340 -2.8341 0.0000", "-2.8340 0.0000 -2.8340", "2.8340 2.8341 0.0000"], "supercell_matrix": [[3, 6, 3], [3, 0, 3], [3, 0, -3]], "nearest_image_Å": 17, "means_over_directions_in_r²SCAN": {"optical_permittivity": 11.67, "static_permittivity": 13.6, "mean_longitudinal_optical_phonon_meV": 36}, "masses_of_one_band_and_valley_in_HSE06": {"electron": {"density_of_states": 0.061, "harmonic_mean": 0.061}, "hole": {"density_of_states": 0.58, "harmonic_mean": 0.13}}}, "notes_on_the_results": {"notes_with_values_in_HSE06_unless_they_name_another_method": ["In the search for starts this pair at -2 and -3 lay above its separated parts at every Fermi level, so there it isn't bound, and would last only while they can't move.", "In this host bonds that should be equal can come out slightly unequal. "]}, "run_times": ["HSE06 relaxation and search for lower electronic states in our DFT code, 3 runs (216 atoms): 41 to 57 s each on one H100.", "HSE06 in our DFT code: both charges' relaxations, the points of both curves, and the searches for lower electronic states (216 atoms): 346 s on one H100.", "HSE06 relaxation of the perfect supercell, and band edges in the primitive cell, in our DFT code (216 atoms): 17 s on one H200.", "HSE06 electron–phonon couplings with the band edges in our DFT code (216 atoms): 268 s on one H100.", "DD-r²SCAN in our DFT code: both charges' relaxations, the points of both curves, and the searches for lower electronic states (216 atoms): 447 s on one H100.", "DD-r²SCAN relaxation of the perfect supercell, and band edges in the primitive cell, in our DFT code (216 atoms): 23 s on one H100.", "HISS in our DFT code: both charges' relaxations, the points of both curves, and the searches for lower electronic states (216 atoms): 449 s on one H100.", "HISS relaxation of the perfect supercell, and band edges in the primitive cell, in our DFT code (216 atoms): 28 s on one H200.", "r²SCAN in our DFT code: both charges' relaxations, the points of both curves, and the searches for lower electronic states (216 atoms): 2,379 s on 32 vCPUs (Intel Xeon 6975P-C).", "r²SCAN relaxation of the perfect supercell, and band edges in the primitive cell, in our DFT code (216 atoms): 41 s on 32 vCPUs (AMD EPYC)."]}